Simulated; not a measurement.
{"material": "amorphous Sb₃₀Se₄₆Te₂₄", "nominal_atomic_percent": {"Sb": 30.0, "Se": 46.0, "Te": 24.0}, "how_its_cells_were_made": "A learned potential (a NEP) cooled 6 melts of about 100 atoms (starting temperature 1200 K) at 0.7 to 2.1 K/ps, under 0.3 GPa, and another, PET-MAD, annealed them. VASP, in r²SCAN+rVV10 without spin, then relaxed each glass's atoms and volume at 0 K. The melts were cooled under a load, which was chosen to bring six trial glasses near their measured densities. So fast a quench leaves more disorder than a real glass has, and the composition may really crystallise or unmix.", "cell": "Number 4 of 6. One cell's values scatter about the glass's.", "atoms_in_the_cell": {"Sb": 30, "Se": 46, "Te": 24}, "structure": {"method": "A learned potential's quench, last relaxed in r²SCAN+rVV10 by our DFT code.", "cubic_cell_side_angstrom": 14.712, "positions_angstrom": {"Sb": [[12.76, 4.88, 2.39], [3.77, 11.61, 5.73], [3.31, 12.1, 1.39], [1.66, 8.49, 9.84], [1.68, 3.24, 3.46], [5.31, 1.77, 13.1], [4.17, 11.86, 12.42], [7.78, 8.36, 4.45], [12.15, 0.8, 2.26], [11.56, 0.28, 5.87], [5.75, 5.4, 11.63], [14.34, 10.55, 2.94], [10.78, 8.66, 2.08], [7.17, 14.09, 9.9], [9.15, 2.27, 8.35], [0.2, 3.45, 9.35], [4.7, 0.83, 4.07], [7.22, 7.0, 0.24], [4.41, 2.06, 9.36], [3.66, 8.2, 14.15], [8.65, 9.36, 8.06], [14.54, 14.51, 8.41], [0.68, 6.71, 1.4], [9.63, 3.95, 0.54], [4.33, 6.38, 8.14], [5.33, 4.32, 3.32], [6.83, 12.36, 3.38], [7.93, 5.22, 6.94], [0.05, 9.08, 6.23], [11.58, 9.87, 5.74]], "Se": [[3.34, 5.37, 10.33], [6.61, 13.25, 12.89], [5.1, 7.36, 1.61], [11.28, 2.28, 13.6], [4.88, 4.26, 13.83], [1.77, 9.02, 1.33], [5.79, 7.89, 12.28], [10.77, 3.25, 2.87], [3.3, 1.15, 11.57], [3.59, 2.31, 1.9], [0.94, 2.97, 11.87], [2.17, 9.61, 4.88], [6.18, 6.16, 5.26], [0.56, 10.68, 8.68], [3.96, 3.28, 5.35], [6.88, 6.59, 8.91], [2.22, 5.78, 3.3], [0.97, 6.6, 7.05], [8.27, 5.6, 2.2], [12.44, 10.35, 1.05], [9.92, 10.47, 3.82], [13.36, 11.74, 5.18], [4.94, 14.32, 8.57], [6.68, 2.25, 10.89], [2.28, 12.28, 8.64], [10.33, 14.24, 3.74], [1.9, 5.74, 13.94], [8.46, 4.67, 12.76], [11.62, 5.85, 0.3], [9.03, 14.45, 7.97], [13.64, 8.14, 3.87], [4.99, 10.57, 14.55], [6.74, 9.78, 6.35], [10.51, 2.68, 6.18], [12.97, 1.75, 9.2], [6.18, 13.53, 5.55], [2.67, 13.37, 13.91], [13.96, 13.29, 1.69], [10.11, 11.43, 7.24], [1.72, 1.58, 8.05], [5.31, 13.84, 1.74], [3.97, 8.89, 8.71], [9.66, 7.49, 5.99], [13.46, 1.4, 4.47], [4.96, 10.54, 3.58], [6.79, 2.8, 7.28]], "Te": [[9.55, 0.51, 13.11], [14.01, 5.0, 6.1], [2.0, 13.83, 4.98], [12.5, 7.44, 9.43], [1.76, 9.86, 12.28], [7.34, 2.25, 3.75], [10.51, 13.15, 14.67], [12.1, 9.46, 12.41], [13.39, 4.37, 12.08], [11.85, 5.28, 7.93], [6.78, 11.19, 9.58], [0.63, 13.59, 10.96], [9.74, 8.08, 12.65], [1.38, 14.46, 2.3], [11.22, 13.3, 10.53], [0.02, 6.8, 12.5], [7.87, 11.12, 12.17], [11.44, 10.5, 9.87], [14.07, 0.72, 12.67], [14.48, 3.03, 1.15], [8.53, 9.61, 0.62], [10.26, 5.68, 11.2], [7.82, 1.59, 1.09], [12.72, 12.87, 12.86]]}}, "density": {"method": "The volume that VASP's r²SCAN+rVV10 gave after the learned potential's quench.", "known_error": "It was about 4% under the measured density in 32 chalcogenide glasses and films.", "g_per_cm3": 5.4}, "thermal_conductivity": {"method": "Calculated by the harmonic theory of Allen and Feldman, in r²SCAN+rVV10 without spin, by our plane-wave PAW DFT code. That relaxed the cell's atoms again at its volume, to 0.003 eV/Å, and found its force constants by perturbation theory, at 300 eV and Γ. They were interpolated to 4×4×4 wavevectors. The long-ranged forces of the Born charges are left out in this cell, where the filled and empty levels at that k-point, which may be a defect's, lie within 0.5 eV, and the levels there are smeared by 0.05 eV. A mode's diffusivity sums its couplings to the others by the heat flux, and we gave that sum's delta function a Gaussian's standard deviation of 0.31 meV, which is four spacings of the lower half of the modes. The modes have Bose–Einstein statistics, and the structure is frozen at every temperature. Anharmonicity, the long free paths of sound waves, any electrons' heat and a film's interfaces are left out.", "known_error": "It usually reads low, and it failed its check on changes. For about 35 chalcogenide glasses and films at room temperature, it gave a median of about 0.75 of the measured value, and 0.6 to 1.15 for eight in ten. Most bulk selenides read about 0.7, as did Ge₂Sb₂Te₅, the best-measured film, while one laboratory's films and two Te-rich glasses mostly read high. It followed the changes among bulk Ge–Ga–Se glasses, but among like tellurides it did worse than assuming none. Other temperatures are unchecked, and many such glasses soften or crystallise below 600 K.", "at_300_k_w_per_m_k": 0.156, "along_x_y_and_z_at_300_k_w_per_m_k": [0.158, 0.168, 0.143], "by_temperature_w_per_m_k": {"100 K": 0.145, "150 K": 0.152, "200 K": 0.154, "250 K": 0.156, "300 K": 0.156, "400 K": 0.157, "500 K": 0.158, "600 K": 0.158}}, "notes_on_the_results": {"remarks": ["1 of the 6 melts showed Bragg peaks at first, and ended amorphous only when cooled again, faster."]}, "run_times": ["r²SCAN+rVV10 relaxation, perturbation theory and Allen–Feldman sums in our DFT code (100 atoms): 1,214 s on 16 vCPUs (AMD EPYC)."]}